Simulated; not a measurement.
{"formula": "ScNiAu2", "space_group": "I-4m2", "property": "Bader charges", "method": {"name": "r²SCAN, with Bader's analysis of the density", "program": "our DFT code", "known_error": "In our tests on over 100 crystals, our DFT code's and VASP's mean charges of an element differed by 0.01 e in the median, and by about 0.3 e at most, in perchlorates, where our DFT code's match a calculation with all the electrons."}, "notes": ["A Bader charge is not an oxidation state: in a salt it's usually smaller, and in an alloy it also counts how the atoms share the space.", "Our own script averages the atoms' charges, and gives any maximum of the density on a bond between two like atoms of a non-metal or metalloid to those atoms.", "Electrons between the atoms, as in an electride, count as an atom's unless the density has a maximum there.", "The values leave out spin–orbit coupling."], "structure": {"cell": {"a": 3.942, "c": 8.232}, "sites": [["Sc", "2a", 0, 0, 0], ["Ni", "2c", 0, 0.5, 0.25], ["Au", "2b", 0, 0, 0.5], ["Au", "2d", 0, 0.5, 0.75]], "relaxed_in": "r²SCAN", "starting_structure": "a calculated one from the Alexandria database"}, "values": {"mean_charges_e": {"Sc": 1.66, "Ni": -0.08, "Au": -0.79}, "mean_basin_volumes_Å3": {"Sc": 9.8, "Ni": 13.5, "Au": 20.3}}, "ground_state": {"method": "r²SCAN", "program": "our DFT code", "energy_above_hull_meV_per_atom": 113, "magnetic_order": "none"}, "run_times": {"this_property": ["Our DFT code, r²SCAN single point with Bader charges (4 atoms, 3,456 k-points): 58 s on 4 vCPUs (Intel Xeon)."]}}